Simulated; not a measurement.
{"formula": "Y2PtSi3", "space_group": "P6/mmm", "property": "vacancy", "of": {"defect": "Si vacancy", "charge": 0}, "method": {"name": "r²SCAN supercell, relaxed in a fixed cell", "program": "dft", "known_error": "In 25 pure metals the vacancy's energy was 0.3 eV from the measured one on average and up to 1.1 eV off; no alloy or metallic compound was checked, and of magnetic compounds only two oxides, whose O vacancies were 0.3 and 0.9 eV too high."}, "notes": ["It is in a supercell of 72 atoms that repeats every 11.6 Å.", "In the compound the chemical potential of Si is at most its element's, and wherever it is lower, the vacancy costs less by as much.", "The values leave out spin–orbit coupling."], "caution": "The crystal's structure or ground state is in some doubt; see the notes after the results.", "structure": {"cell": {"a": 8.099, "c": 4.12}, "sites": [["Y", "1a", 0, 0, 0], ["Y", "3f", 0.5, 0, 0], ["Pt", "2d", "1/3", "2/3", 0.5], ["Si", "6m", 0.166, 0.332, 0.5]], "relaxed_in": "r²SCAN", "starting_structure": "a calculated one from the Materials Cloud three-dimensional crystals database, as copied in the data set Massive Atomic Diversity"}, "values": {"formation_energy_with_its_atom_put_in_its_element_eV": 2.35, "the_same_with_no_atom_moved_eV": 2.58, "element_as": "Si (space group Fd-3m)", "change_of_net_moment_muB": 0.0}, "ground_state": {"method": "r²SCAN", "program": "dft", "energy_above_hull_meV_per_atom": 0, "magnetic_order": "none"}, "notes_on_the_results": {"notes": ["Relaxing moves the nearest atoms: 2 Si by 0.13 Å inwards; 1 Pt by 0.06 Å outwards.", "A learned potential (PET-OMat) gave DFT its first guess, and found no other low minimum by pushing the atoms around this vacancy.", "The remaining notes are on the crystal's structure and ground state.", "The crystal's relaxation began in space group P6_3/mmc with 24 atoms in the primitive cell, and ended within 0.03 Å of the higher symmetry of space group P6/mmm.", "Learned potentials relaxed some other structures of this formula and put them higher, and DFT didn't calculate them, so one may still be lower."]}, "run_times": {"this_property": ["The learned potential PET-OMat, relaxations of a supercell with a vacancy (71 atoms, 1 defect position): 30 s on 16 vCPUs (AMD EPYC).", "r²SCAN relaxation in a fixed cell, 2 runs (3×3×3 k-mesh): 64 s (72 atoms, 4 steps) and 78 s (71 atoms, 5 steps) on 16 vCPUs (AMD EPYC).", "r²SCAN single point, 4 runs (71 atoms): from 52 s (3×3×3 k-mesh) to 2.8 min (5×5×5 k-mesh) on 16 vCPUs (AMD EPYC), summing to 7.1 min.", "r²SCAN single point, 2 runs (12 atoms): 13 s (162 k-points) and 30 s (750 k-points) on 4 vCPUs (AMD EPYC).", "Together these used 2.7 vCPU-hours.", "Its runs, timed or not, include those on the perfect crystal, but not any shared ones behind its element's energy."]}}